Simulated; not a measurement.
{"formula": "Sr4AsP2", "space_group": "I-42d", "property": "plasma frequency and Fermi velocity", "method": {"name": "r²SCAN+rVV10", "program": "The DFT code and BoltzTraP2 26.3.1", "known_error": "In our tests on 28 metals, its plasma frequencies missed the measured ones by 13% in the median and were mostly too high, most of all in the magnets Fe and FeSn, at 1.7 and 2.6 times the measured."}, "notes": ["BoltzTraP2 interpolated the bands from 59 irreducible k-points. The sums over the Fermi surface are at 300 K, without spin–orbit coupling. The plasma frequency is Drude's, unscreened. All electrons are taken to have one mean free path λ, which isn't calculated. Correlations that make electrons heavier are left out."], "structure": {"cell": {"a": 9.293, "c": 9.258}, "sites": [["Sr", "16e", 0.0706, 0.1783, 0.3078], ["As", "4a", 0, 0, 0], ["P", "8d", 0.3743, 0.25, 0.125]], "relaxed_in": "r²SCAN+rVV10", "starting_structure": "a calculated one from the Alexandria database"}, "values": {"plasma_frequency_eV": 1.69, "rms_fermi_velocity_1e5_m_per_s": 1.78, "resistivity_times_mean_free_path_1e-16_ohm_m2": 34.6, "lowest_plasma_frequency_eV": 1.68, "highest_plasma_frequency_eV": 1.69, "resistivity_times_mean_free_path_along_best_axis_1e-16_ohm_m2": 34.4, "resistivity_times_mean_free_path_along_worst_axis_1e-16_ohm_m2": 34.9}, "ground_state": {"method": "r²SCAN+rVV10", "program": "dft", "energy_above_hull_meV_per_atom": 59, "magnetic_order": "none"}, "notes_on_the_results": {"notes": ["The plasma frequency is 1.69 eV in the ab plane and 1.68 along c, with a root mean square of 1.69. On their own k-mesh, these sums have 0.98 states per eV and atom at the Fermi level.", "The resistivity times λ is 34.4 × 10⁻¹⁶ Ω m² in the ab plane and 34.9 along c, with a harmonic mean of 34.6."]}, "run_times": {"this_property": ["r²SCAN+rVV10 single point with band energies, 3 runs (14 atoms, 5×5×5 k-mesh): from 11 s (bands at 27 k-points) to 41 s (bands at 320 k-points) on 16 vCPUs (AMD EPYC), summing to 65 s.", "BoltzTraP2, band interpolation and Boltzmann transport, 2 runs (14 atoms): 2 s (7 bands, 27 irreducible k-points) and 2 s (8 bands, 59 irreducible k-points) on 4 vCPUs (AMD EPYC).", "Together these used 18 vCPU-minutes."]}}